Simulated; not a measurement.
{"material": "amorphous SiO₂/largely crystalline HfO₂ with an oxide layer of 50% Ca and 50% Mg", "family": "dipole layers between amorphous silica and largely crystalline hafnia", "design": {"dopant": "Mg", "codopant": "Ca", "share": 50}, "added_cations_1e14_per_cm2": {"Ca": 3.63, "Mg": 3.63}, "method": "Learned potentials made this structure. NEP89 quenched the two films, and PET-MAD relaxed them, and then, with every mass set to 25 u, melted the middle of the stack at 5000 K, held it at 3200 K for 4.5 ps, cooled it to 1400 K in 9 ps and then to 100 K, and relaxed it. r²SCAN at 500 eV (PAW, Γ point, dipole correction) then relaxed it for up to 12 steps, towards 0.12 eV/Å. Atoms tagged 0 stayed where the potentials put them, and those tagged 2 moved as one body. The undoped stacks' and crystalline oxides' values were calculated beforehand in the DFT code, with the same PAW files. A threshold shift is the vacuum step of a blank, which is the same stack with a layer of HfO₂, less this stack's.", "check_against_measurements": "This method missed its check: for six elements, differences between mean shifts were 0.32 V off, where 0.25 was allowed and predicting no change gives 0.44. That supports a large change's direction, and not its size. The other quantities are unchecked. No measured shift was compared for Ca.", "limits": "There is no silicon channel, gate metal or fixed charge, and the layer was put at the interface by hand. The potentials have no explicit long-range electrostatics. PET-MAD's energies favour large dipoles more than r²SCAN's do, so it probably exaggerates differences between layers. The slab's free faces can set its gap. The melt's height is fixed by an assumed volume for each oxide, which the added thickness mostly repeats.", "note": "This is one small glass. Its step scatters from glass to glass by 0.6 to 1.2 V, depending on the layer, so only the mean of many is a prediction. A state's shares are as the DFT code divides it among the atoms, and another division would give other shares.", "zero_of_the_shifts": "The blank only adds HfO₂ to HfO₂, which should shift nothing, yet its vacuum step lies 0.26 ± 0.05 V from that of the stack with no layer, for an unknown cause. So the zero of these shifts is unsure by about that much, and those from the blank were mostly more negative than the measured ones.", "threshold_shift_of_all_cells_V": {"mean": -0.598, "standard_error": 0.076, "cells": 128, "mean_from_the_stack_with_no_layer": -0.333}, "r2SCAN": {"vacuum_step_hafnia_less_silica_eV": -1.721, "slab_gap_eV": 3.957, "highest_filled_state_shares": {"O": 0.94, "Si": 0.04, "Hf": 0.0, "Mg": 0.01, "Ca": 0.0}, "lowest_empty_state_shares": {"O": 0.46, "Si": 0.0, "Hf": 0.51, "Mg": 0.0, "Ca": 0.03}, "threshold_shift_V": 0.032, "largest_force_left_eV_per_angstrom": 0.463, "dopants": {"Ca": {"effective_coordination_number": 5.17, "oxygen_bond_angstrom": 2.365, "share_of_its_oxygens_on_Si": 0.33, "share_of_its_oxygens_on_Hf": 0.76}, "Mg": {"effective_coordination_number": 4.71, "oxygen_bond_angstrom": 2.041, "share_of_its_oxygens_on_Si": 0.43, "share_of_its_oxygens_on_Hf": 0.64}}, "Si_O_Si_bridges": 43, "oxygens_on_one_Si": 10, "O_O_bonds": 0}, "structure_from_the_learned_potentials": {"cell_angstrom": [10.5, 10.5, 28.0], "elements": "O O O O O O O O O Si O O Si Si O Si Si Si O O O O O O O Si O O O O O Si O O O O O O O O O O Si Si Si O Si O O O Si O O O Si Si O O Si Si Si O Si O Si Si O O Si O Si Si O Hf O O O O O O O Hf Hf O O O Hf Hf O Hf O O O Hf Hf O Hf O O O Hf O O O O O O Hf O O O O Hf O O Hf O Hf Hf O O O O Hf O Hf O O O O O Hf O Hf Hf O Hf Hf O Hf O Hf O O O Mg Mg Mg Ca Ca O O O O O O Ca Mg Ca O", "tags": "1001000100101011101011011101100011011110001100100000001011101111101100002221211212211121211222111111121212112122211111221221121112222212212221221111111111111111", "positions_angstrom": [[2.52, 2.737, 10.062], [7.977, 2.748, 6.839], [0.426, 9.484, 7.421], [1.402, 1.985, 12.366], [2.584, 2.646, 5.711], [4.185, 0.449, 6.172], [9.515, 9.741, 5.234], [1.534, 5.892, 9.775], [2.039, 4.202, 7.737], [7.746, 1.691, 8.034], [0.373, 9.971, 12.269], [6.371, 1.012, 7.577], [2.754, 1.238, 9.424], [0.568, 9.525, 5.794], [5.962, 2.511, 12.745], [5.326, 5.184, 9.652], [1.647, 6.061, 11.399], [9.56, 9.828, 8.209], [6.309, 9.769, 10.558], [1.297, 8.131, 5.297], [8.425, 5.802, 10.316], [4.281, 0.745, 9.539], [8.597, 4.931, 5.597], [8.694, 8.844, 11.917], [7.78, 2.345, 9.512], [1.322, 3.054, 11.128], [0.085, 3.268, 6.209], [6.51, 0.008, 13.753], [5.564, 6.588, 10.46], [8.351, 9.051, 7.453], [9.152, 0.88, 8.039], [5.559, 10.349, 6.83], [5.361, 1.927, 15.204], [0.664, 7.061, 12.172], [2.138, 6.81, 7.473], [1.916, 0.291, 10.46], [9.839, 9.481, 9.738], [6.72, 5.117, 12.423], [1.448, 4.491, 11.87], [9.245, 4.48, 8.181], [2.243, 1.184, 7.863], [7.773, 6.522, 7.548], [8.25, 5.079, 11.79], [4.416, 7.483, 11.244], [9.147, 3.828, 6.673], [1.614, 5.299, 5.414], [5.473, 4.01, 12.342], [8.038, 7.598, 5.212], [1.598, 0.23, 5.461], [6.657, 4.666, 8.808], [1.607, 3.85, 6.219], [4.051, 5.562, 8.731], [10.165, 6.702, 6.577], [6.602, 9.758, 5.69], [8.919, 2.372, 10.66], [1.216, 6.734, 6.138], [10.441, 2.797, 10.286], [7.007, 9.107, 19.167], [5.024, 9.77, 9.644], [2.69, 1.112, 6.294], [6.476, 1.614, 14.02], [3.179, 6.529, 11.653], [9.609, 9.976, 11.244], [3.944, 8.688, 10.284], [1.739, 0.378, 12.099], [8.066, 5.465, 8.729], [5.006, 4.045, 10.787], [8.919, 0.922, 11.361], [8.619, 6.443, 6.175], [5.19, 9.317, 8.062], [2.451, 5.576, 8.485], [8.099, 9.102, 5.841], [5.599, 3.801, 20.971], [4.129, 7.302, 22.358], [2.834, 2.055, 22.734], [4.516, 4.628, 13.479], [5.276, 9.051, 22.784], [9.516, 5.649, 18.641], [9.774, 3.641, 17.008], [8.129, 3.803, 20.781], [4.186, 5.822, 18.327], [6.716, 5.551, 21.262], [1.465, 2.054, 21.259], [1.748, 2.136, 19.128], [9.648, 6.134, 15.808], [5.102, 8.151, 15.798], [1.466, 9.053, 21.256], [0.411, 5.465, 17.183], [0.027, 2.051, 22.785], [3.085, 0.262, 18.601], [6.985, 5.433, 19.086], [2.834, 9.056, 22.731], [2.832, 5.558, 22.732], [4.129, 0.301, 22.361], [8.418, 3.723, 18.674], [4.571, 3.78, 16.957], [3.145, 3.882, 18.567], [1.599, 7.134, 17.036], [9.676, 0.632, 16.864], [6.622, 5.605, 15.414], [5.721, 9.071, 17.377], [2.879, 7.303, 20.774], [1.738, 9.114, 19.107], [5.274, 5.551, 22.784], [4.566, 0.265, 17.133], [8.083, 5.554, 22.738], [7.002, 1.967, 19.031], [5.692, 1.986, 17.334], [0.349, 3.804, 20.972], [4.228, 2.103, 18.781], [0.35, 7.304, 20.971], [0.027, 9.053, 22.784], [9.38, 7.303, 22.364], [7.112, 3.667, 17.14], [9.554, 2.004, 19.003], [5.936, 5.384, 17.258], [7.524, 7.585, 13.721], [9.53, 7.661, 13.294], [4.128, 3.801, 22.362], [8.129, 0.303, 20.779], [7.077, 7.344, 17.296], [8.085, 2.055, 22.739], [8.13, 7.302, 20.78], [0.49, 2.042, 17.53], [1.717, 5.467, 19.101], [6.716, 2.053, 21.264], [4.182, 8.812, 18.631], [9.458, 8.928, 18.386], [7.114, 0.158, 16.977], [2.879, 0.304, 20.775], [5.601, 0.303, 20.972], [9.382, 0.302, 22.362], [0.35, 0.303, 20.968], [1.464, 5.555, 21.258], [2.779, 7.325, 18.663], [5.276, 2.052, 22.788], [6.717, 9.053, 21.261], [8.426, 0.248, 18.588], [5.603, 7.302, 20.971], [9.379, 3.802, 22.365], [8.085, 9.056, 22.737], [8.371, 7.354, 18.799], [2.876, 3.803, 20.777], [0.026, 5.553, 22.786], [9.142, 5.623, 13.0], [6.787, 9.083, 12.324], [5.851, 6.468, 13.798], [8.442, 0.143, 15.31], [0.506, 9.189, 16.715], [8.424, 4.185, 15.036], [5.081, 7.973, 12.651], [1.857, 0.575, 17.043], [9.461, 8.86, 14.984], [1.831, 3.784, 16.953], [2.816, 10.449, 13.158], [7.953, 1.975, 14.592], [4.421, 9.604, 14.258], [7.95, 7.223, 15.56], [3.558, 3.28, 14.918], [8.47, 3.482, 11.73]]}, "structure_after_r2SCAN": {"cell_angstrom": [10.5, 10.5, 28.0], "elements": "O O O O O O O O O Si O O Si Si O Si Si Si O O O O O O O Si O O O O O Si O O O O O O O O O O Si Si Si O Si O O O Si O O O Si Si O O Si Si Si O Si O Si Si O O Si O Si Si O Hf O O O O O O O Hf Hf O O O Hf Hf O Hf O O O Hf Hf O Hf O O O Hf O O O O O O Hf O O O O Hf O O Hf O Hf Hf O O O O Hf O Hf O O O O O Hf O Hf Hf O Hf Hf O Hf O Hf O O O Mg Mg Mg Ca Ca O O O O O O Ca Mg Ca O", "tags": "1001000100101011101011011101100011011110001100100000001011101111101100002221211212211121211222111111121212112122211111221221121112222212212221221111111111111111", "positions_angstrom": [[2.499, 2.703, 10.072], [7.977, 2.748, 6.839], [0.426, 9.484, 7.421], [1.296, 1.998, 12.364], [2.584, 2.646, 5.711], [4.185, 0.449, 6.172], [9.515, 9.741, 5.234], [1.468, 5.855, 9.724], [2.039, 4.202, 7.737], [7.746, 1.691, 8.034], [0.397, 9.944, 12.293], [6.371, 1.012, 7.577], [2.743, 1.211, 9.424], [0.568, 9.525, 5.794], [6.056, 2.169, 12.456], [5.313, 5.109, 9.632], [1.601, 5.973, 11.331], [9.56, 9.828, 8.209], [6.259, 9.645, 10.507], [1.297, 8.131, 5.297], [8.398, 5.714, 10.367], [4.255, 0.695, 9.567], [8.597, 4.931, 5.597], [8.68, 8.793, 11.804], [7.745, 2.326, 9.518], [1.252, 3.015, 11.069], [0.085, 3.268, 6.209], [6.616, -0.396, 13.515], [5.541, 6.492, 10.484], [8.351, 9.051, 7.453], [9.152, 0.88, 8.039], [5.559, 10.349, 6.83], [5.31, 1.329, 14.82], [0.633, 6.991, 12.078], [2.138, 6.81, 7.473], [1.917, 0.28, 10.496], [9.911, 9.462, 9.72], [6.597, 4.83, 12.335], [1.323, 4.44, 11.812], [9.245, 4.48, 8.181], [2.243, 1.184, 7.863], [7.773, 6.522, 7.548], [8.152, 4.918, 11.802], [4.33, 7.384, 11.163], [9.147, 3.828, 6.673], [1.614, 5.299, 5.414], [5.414, 3.658, 12.177], [8.038, 7.598, 5.212], [1.598, 0.23, 5.461], [6.657, 4.666, 8.808], [1.607, 3.85, 6.219], [4.051, 5.562, 8.731], [10.165, 6.702, 6.577], [6.602, 9.758, 5.69], [8.911, 2.289, 10.63], [1.216, 6.734, 6.138], [10.416, 2.71, 10.188], [6.951, 8.438, 18.767], [4.963, 9.702, 9.627], [2.69, 1.112, 6.294], [6.519, 1.211, 13.702], [3.142, 6.373, 11.588], [9.648, 9.922, 11.228], [3.864, 8.587, 10.194], [1.72, 0.407, 12.12], [8.066, 5.465, 8.729], [4.984, 3.856, 10.619], [8.932, 0.847, 11.324], [8.619, 6.443, 6.175], [5.19, 9.317, 8.062], [2.451, 5.576, 8.485], [8.099, 9.102, 5.841], [5.576, 3.073, 20.562], [4.106, 6.574, 21.949], [2.81, 1.327, 22.324], [4.292, 4.003, 13.251], [5.253, 8.323, 22.374], [9.56, 4.789, 18.627], [9.738, 3.014, 16.629], [8.105, 3.075, 20.372], [4.148, 5.124, 17.94], [6.692, 4.823, 20.852], [1.442, 1.326, 20.849], [1.719, 1.392, 18.722], [9.265, 5.775, 16.267], [5.172, 7.607, 15.313], [1.443, 8.325, 20.847], [0.371, 4.756, 17.064], [0.004, 1.323, 22.376], [3.026, -0.435, 18.181], [6.965, 4.708, 18.673], [2.811, 8.328, 22.322], [2.81, 4.829, 22.323], [4.106, -0.427, 21.952], [8.369, 3.001, 18.301], [4.508, 3.061, 16.602], [3.124, 3.14, 18.162], [1.572, 6.385, 16.677], [9.607, -0.052, 16.52], [6.526, 5.066, 15.049], [5.702, 8.406, 17.02], [2.856, 6.575, 20.364], [1.695, 8.399, 18.692], [5.251, 4.823, 22.374], [4.488, -0.417, 16.664], [8.06, 4.826, 22.328], [6.962, 1.266, 18.634], [5.641, 1.312, 16.948], [0.326, 3.076, 20.562], [4.199, 1.361, 18.403], [0.327, 6.576, 20.561], [0.004, 8.325, 22.374], [9.357, 6.575, 21.954], [7.066, 2.984, 16.73], [9.53, 1.311, 18.63], [5.873, 4.664, 16.87], [7.4, 7.265, 13.403], [9.406, 7.438, 13.045], [4.105, 3.073, 21.952], [8.106, -0.425, 20.37], [6.876, 6.649, 17.01], [8.062, 1.327, 22.329], [8.108, 6.574, 20.37], [0.434, 1.348, 17.144], [1.707, 4.754, 18.722], [6.693, 1.325, 20.854], [4.127, 8.136, 18.2], [9.381, 8.207, 18.083], [7.046, -0.505, 16.596], [2.856, -0.425, 20.366], [5.578, -0.425, 20.562], [9.359, -0.426, 21.953], [0.327, -0.425, 20.558], [1.441, 4.827, 20.848], [2.78, 6.622, 18.271], [5.253, 1.324, 22.379], [6.694, 8.325, 20.852], [8.379, -0.47, 18.221], [5.58, 6.574, 20.561], [9.356, 3.074, 21.956], [8.062, 8.327, 22.327], [8.38, 6.516, 18.321], [2.853, 3.075, 20.368], [0.003, 4.825, 22.377], [9.086, 5.395, 13.038], [6.732, 8.743, 12.126], [5.618, 6.348, 13.74], [8.344, -0.375, 14.976], [0.431, 8.445, 16.482], [8.38, 3.69, 14.767], [4.924, 7.897, 12.568], [1.786, -0.14, 16.64], [9.392, 8.318, 14.788], [1.765, 3.067, 16.613], [2.859, 10.722, 13.219], [7.96, 1.551, 14.348], [4.439, 9.495, 14.214], [7.792, 6.68, 15.244], [3.3, 2.395, 14.356], [8.523, 3.348, 11.767]]}, "run_times": ["melt and quench of 2 cells with the learned potential PET-MAD, 64 runs (160 atoms): 2,110 to 10,808 s each on 4 vCPUs (AMD EPYC, Intel Xeon).", "r²SCAN relaxation, 128 runs (160 atoms): 82 to 822 s each on 16 vCPUs (AMD EPYC, Intel Xeon).", "HSE06 single point, 4 runs (160 atoms): 378 to 899 s each on 16 vCPUs (AMD EPYC, Intel Xeon)."]}